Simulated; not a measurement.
{"formula": "Li3Al2", "space_group": "R-3m", "property": "relaxed structure and ground state", "method": {"name": "LDA", "program": "dft", "in_general": "The crystal is relaxed with density functional theory in a plane-wave PAW code, using LDA, the local density approximation, with spin. DFT starts from a learned potential's guess (PET-MAD or PET-OMat) where that lies near the starting structure, and from the starting structure too where the guess goes far. A few collinear magnetic orders are tried wherever a moment survives, and the relaxation keeps the starting symmetry unless such an order lowers it. All this is at 0 K, for perfectly ordered crystals, without zero-point energy, spin–orbit coupling, a Hubbard U or long-range dispersion forces.", "caveats": ["Its PAW files were made for PBE, and in tests two programs' LDA formation energies typically differed by 0.01 eV per atom, and by 0.02 in oxides."]}, "values": {"volume_Å3_per_atom": 15.2, "density_g_per_cm3": 1.63, "formation_energy_eV_per_atom": -0.216, "band_gap_eV": 0.0, "magnetic_order": "none"}, "structure": {"cell": {"a": 4.372, "c": 13.78}, "sites": [["Li", "3a", 0, 0, 0], ["Li", "6c", 0, 0, 0.4034], ["Al", "6c", 0, 0, 0.1983]], "relaxed_in": "LDA", "starting_structure": "a calculated one from the Materials Project", "before_relaxation": {"space_group": "R-3m", "cell": {"a": 4.434, "c": 14.119}, "sites": [["Li", "3a", 0, 0, 0], ["Li", "6c", 0, 0, 0.4022], ["Al", "6c", 0, 0, 0.1964]]}}, "notes_on_the_results": {"notes": ["Relaxed Li₃Al₂: space group R-3m, 5 atoms in the primitive cell, 15.20 Å³ per atom, 1.63 g/cm³", "Neighbours: Li1 has 6 Li at 2.70 Å and 8 Al (2 at 2.73 and 6 at 3.14 Å). Li2 has 7 Li (1 at 2.66, 3 at 2.70 and 3 at 3.18 Å) and 7 Al (3 at 2.68, 1 at 2.83 and 3 at 3.08 Å). Al has 3 Al at 2.67 Å and 11 Li at 2.68 to 3.14 Å.", "Formation energy: −0.216 eV per atom, from bcc Li (space group Im-3m) and fcc Al (space group Fm-3m).", "Magnetism: no moments survive from a start with parallel spins.", "Band gap (LDA): none, so it is a metal. The density of states at the Fermi level, averaged over about 0.1 eV, is 0.19 per eV per atom."]}, "run_times": {"this_calculation": ["LDA single point, 4 runs (5 atoms): from 3 s (128 k-points, spin-polarised) to 4 s (448 k-points, spin-polarised, light settings) on 4 vCPUs (Intel Xeon), summing to 14 s.", "LDA relaxation, 2 runs (5 atoms): 6 s (675 k-points, 5 steps) and 7 s (11×11×11 k-mesh, 4 steps) on 4 vCPUs.", "LDA single point with band energies (5 atoms, 675 k-points, bands at 292 k-points): 6 s on 4 vCPUs (Intel Xeon).", "Together these used 2.2 vCPU-minutes."]}}